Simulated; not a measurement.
{"formula": "BaSnO3", "space_group": "Pm-3m", "property": "point defect", "of": {"defect": "interstitial Sn"}, "method": {"name": "HSE06 supercell at one k-point, with the atoms relaxed from where r²SCAN left them after a search in PBEsol, and corrected for its size, with r²SCAN's changes of energy in a larger supercell of 130 atoms", "program": "VASP 6.6.1, with our DFT code for the band gap and the permittivities, and pydefect 0.10.1 for the correction", "known_error": "This sort of defect wasn't checked systematically, but donors' levels deeper than 0.1 eV were 0.3 eV from measured ones on average, and anion vacancies' 0.5 eV; those tests had no larger supercell and no relaxation in the hybrid."}, "notes": ["Each charge's spin was chosen in PBEsol, at a k-point that splits degenerate levels, so a higher one may be the true one. Only its likeliest places were calculated, so a lower one may have been missed. Only the nearest neighbours are listed, so longer bonds may be left out.", "The remaining notes are on the crystal's structure and ground state.", "The gap of an oxide of Zn, Cd, In or tetravalent Sn in r²SCAN is often half the real one."], "caution": "Some of these results are doubtful; see the notes after them.", "structure": {"cell": {"a": 4.131}, "sites": [["Ba", "1a", 0, 0, 0], ["Sn", "1b", 0.5, 0.5, 0.5], ["O", "3c", 0, 0.5, 0.5]], "relaxed_in": "r²SCAN", "starting_structure": "a measured one from the Crystallography Open Database"}, "values": {"host_band_gap_eV": 2.51, "stable_charges": [4, 3, 2, 1, 0], "further_charges_may_be_stable": true, "transition_levels": [{"charges": "+4/+3", "above_valence_band_eV": 1.58, "below_conduction_band_eV": 0.93}, {"charges": "+3/+2", "above_valence_band_eV": 1.99, "below_conduction_band_eV": 0.52}, {"charges": "+2/+1", "above_valence_band_eV": 2.48, "below_conduction_band_eV": 0.03, "kind": "shallow donor"}, {"charges": "+1/0", "above_valence_band_eV": 2.51, "below_conduction_band_eV": 0.0, "kind": "shallow donor"}], "capture_of_a_carrier": {"charge_before": 3, "captures": "hole", "zero_phonon_line_eV": 1.58, "relaxation_energy_eV": 1.08, "mean_phonon_energy_meV": 53, "huang_rhys_factor": null, "classical_barrier_to_nonradiative_capture_eV": 0.06, "emission_peak_if_radiative_eV": null, "emission_width_at_300_K_eV": null}}, "ground_state": {"method": "r²SCAN", "program": "our DFT code", "energy_above_hull_meV_per_atom": 0, "magnetic_order": "none"}, "notes_on_the_results": {"notes": ["Charges from +4 to 0 were calculated, in a supercell of 60 atoms whose images lie 10.1 Å apart. There, at one mean-value k-point, away from Γ, VASP relaxed 19 defect structures with PBEsol, and then, with r²SCAN, the best at each charge that the defect held. A relaxation stops, often at its first step in the second functional, once it is predicted to gain under 4 meV more in the first or 8 meV in the second, and that gain is counted. One that runs out of steps may have up to 50 meV left. The size correction (after Kumagai and Oba) uses a static permittivity of 18.3.", "VASP then relaxed the perfect cell and five of the defect's structures in HSE06, on the same lattice. The perfect cell's atoms hardly moved. The valence-band top is the perfect cell's highest level, moved by r²SCAN's step from its k-point to the true top, and the gap of 2.5 eV is HSE06's by our DFT code. These values leave out spin–orbit coupling, which hardly changes the ground state's gap.", "With r²SCAN, VASP also relaxed the states that are stable or nearly so in a larger supercell, of 130 atoms whose images lie 13.1 Å apart, and corrected them likewise. That changed their energies by −0.16 eV at +4, −0.17 eV at +3 and −0.10 eV at +2. HSE06 wasn't run in that cell, and its energies at those charges are given the same changes.", "As the Fermi level rises through the gap, the defect's charge goes from +4 to +3, then +2, then +1, then 0. (+4/+3) lies 1.58 eV above the valence-band top and 0.93 eV below the conduction-band bottom. (+3/+2) lies 1.99 eV above the valence-band top and 0.52 eV below the conduction-band bottom. (+2/+1) is shallow: no deeper state of its electron was found, and a hydrogen-like model with a calculated band mass of 0.2 free-electron masses binds it by roughly 0.033 eV. (+1/0) is shallow: no deeper state of its electron was found, and a hydrogen-like model with a calculated band mass of 0.2 free-electron masses binds it by under 0.01 eV. No negative state was found to be stable in the gap.", "Counting from the valence-band top, the study from r²SCAN's energies, in the same gap, has (+4/+3) at 1.54 eV; (+3/+2) at 2.00 eV; (+2/+1) shallow, about 0.033 eV from the conduction-band bottom by a hydrogen-like model; (+1/0) shallow, under 0.01 eV from the conduction-band bottom by a hydrogen-like model.", "At a charge of +2, it has 4 O at 2.15 Å, and one Ba atom has moved 1.2 Å away from it. At a charge of +3, with one unpaired electron and 45% of the atoms' spin on one Sn, it has 4 O at 2.04 Å, and one Ba atom has moved 1.0 Å away from it. At a charge of +4, it has 5 O at 1.97 to 2.14 Å, and one O atom has moved 0.9 Å towards it.", "In HSE06 some of the charge is in a band at a charge of +1, so that state is left out.", "The defect's own relaxation in HSE06 gained 0.04 eV at +4, 0.02 eV at +3, 0.02 eV at +2 and 0.05 eV at 0.", "At a charge of +3 the defect can capture a hole from the valence-band top, which frees 1.58 eV. The atoms then move, by 7.5 amu^½ Å in mass-weighted distance, and give 1.08 eV to phonons, so the emission peaks at 0.51 eV. Of that relaxation, 0.37 eV is the correction for the cell's size, mostly for the ions' polarisation beyond it. The motion and its forces are only those within the cell. By the forces that set off that motion, the phonons' mean energy is 53 meV, and so the Huang–Rhys factor is 20. That makes the band 0.56 eV wide at half its height in the cold, and 0.64 eV at 300 K. The two states' parabolas cross 0.06 eV up, which is the classical barrier to capture without light. Any error in HSE06's gap passes into these energies. Stiff modes rule the phonons' mean energy, and far softer ones the atoms' motion, so that Huang–Rhys factor can't be trusted. By these energies so much of what the capture frees goes to phonons that it would hardly give light, so its peak and width are only for information. In our one test, HSE06 put the emission of C in GaN 0.6 eV too low.", "No run was made at a negative charge, since the search stops where PBEsol shows no level of the defect's own for more electrons, so such a state isn't ruled out. No search was made for a distortion that traps its electron on the host's atoms, and one so light is taken to stay free.", "These further numbers aren't settled. A state at a charge of +1 isn't counted, since some of the charge is in a band. If it is counted, then by HSE06's own states, at +4, +3, +2, +1 and 0, (+2/+1) lies 0.92 eV inside the conduction band. The energy of so spread an electron depends on the cell. At its one k-point, the perfect crystal's lowest empty level lies 1.33 eV above the conduction-band bottom, and the electron gains up to 0.15 eV by exchange with itself.", "A shallow level's depth isn't the hybrid's own, since the model takes its mass and permittivity from the study in r²SCAN. HSE06 often makes so wide a gap too narrow, by a few tenths of an eV or, in the widest, by over 2 eV, so levels may lie further from one edge or both than is given, and one just inside the true gap may be missed."]}, "run_times": {"this_property": ["Our DFT code, r²SCAN single point (5 atoms, 128 k-points): 4 s on 4 vCPUs (AMD EPYC).", "Our DFT code, HSE06 single point (5 atoms, 128 k-points): 8 s on 16 vCPUs (AMD EPYC).", "Our DFT code, r²SCAN single point with band energies (5 atoms, 256 k-points, bands at 4 k-points): 4 s on 4 vCPUs (AMD EPYC).", "Our DFT code, r²SCAN DFPT Γ-point phonons, permittivity and Born charges with their ground state (5 atoms, 256 k-points, further k-points of its own for the field's response): 19 s on 4 vCPUs (AMD EPYC).", "pydefect, finite-size charge corrections, 26 runs: 2 to 4 s each on 4 vCPUs, summing to 69 s.", "Its runs, timed or not, include those on the perfect crystal, and the semilocal search for the defect's structures."]}}